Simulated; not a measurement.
{"formula": "Sc4RhAl3", "space_group": "P4/mmm", "property": "orbital make-up of the electronic states", "method": {"name": "r²SCAN, with Löwdin's projections of the states", "program": "our DFT code", "known_error": "In our tests on 61 crystals, our DFT code and VASP agreed within 0.05 eV on a centre and 1 point on a share nine times in ten, but another choice of orbitals often changes a share by 10 to 60% of itself, and typically moves a centre by 0.1 eV, or by 0.3 for an early metal's d and 0.7 for a metal's p."}, "notes": ["Our DFT code projects the states on free atoms' orbitals, made orthogonal by Löwdin's method, and our own script averages over energy, so counts and shares are approximate.", "A shell's centre is the mean energy of the middle 80% of its filled states, over all its element's atoms, and its marks are the means around their 10% and 90% points. Its count includes its share of the bonds, so a formally empty shell has one too.", "Energies are from the Fermi level, and states are counted down to −12 eV, or −17 for Sc 3d and Al 3p. A shell may have gaps between its marks, so its centre is a mean and needn't be a level. Weight in a distant band can pull a mark far out, and the centre too.", "Densities of states are of both spins, and are converged to about 5%, except beside narrow peaks and in dips. Those at the Fermi level are averaged over about 0.1 eV, so beside a steep edge they take in its tail.", "The rest of the states lies in shells that aren't named, such as most elements' outer s, or in no orbital, as between the atoms. Most metals' empty p shells aren't projected on, so their neighbours' counts and shares take in part of that weight.", "The d shell of Sc is wide enough to take in part of the neighbours' states, so its weight in the filled states and at the Fermi level can be too high."], "structure": {"cell": {"a": 3.336, "c": 13.323}, "sites": [["Sc", "2g", 0, 0, 0.1133], ["Sc", "2g", 0, 0, 0.3706], ["Rh", "1c", 0.5, 0.5, 0], ["Al", "1d", 0.5, 0.5, 0.5], ["Al", "2h", 0.5, 0.5, 0.2415]], "relaxed_in": "r²SCAN", "starting_structure": "a calculated one from the Alexandria database"}, "values": {"filled_shells": {"Sc 3d": {"electrons_per_atom": 1.9, "centre_eV": -2.04, "lower_mark_eV": -4.6, "upper_mark_eV": -0.4}, "Rh 4d": {"electrons_per_atom": 8.4, "centre_eV": -2.86, "lower_mark_eV": -3.8, "upper_mark_eV": -1.7}, "Al 3p": {"electrons_per_atom": 2.4, "centre_eV": -2.65, "lower_mark_eV": -5.7, "upper_mark_eV": -0.9}}, "states_at_the_fermi_level_per_eV_per_atom": 0.43, "mean_states_per_eV_per_atom_in_ranges_from_the_fermi_level": {"−1.5 to 0 eV": 0.5, "−0.3 to 0 eV": 0.45, "0 to 0.3 eV": 0.41, "0 to 1.5 eV": 0.96}, "shares_at_the_fermi_level_percent": {"Sc 3d": 56, "Rh 4d": 17, "Al 3p": 13, "the rest": 13}, "states_at_the_fermi_level_per_eV_per_atom_of_its_element": {"Sc 3d": 0.48, "Rh 4d": 0.59, "Al 3p": 0.15}}, "ground_state": {"method": "r²SCAN", "program": "our DFT code", "energy_above_hull_meV_per_atom": 28, "magnetic_order": "none"}, "notes_on_the_results": {"notes": ["Within 1.5 eV of the Fermi level the density of states, per eV and atom and averaged over about 0.1 eV, is highest (1.48) at +1.30 eV. Within 1.5 eV of the Fermi level it is lowest (0.41) at +0.05 eV."]}, "run_times": {"this_property": ["Our DFT code, r²SCAN single point with density of states (8 atoms, 363 k-points, 2,000-point k-mesh for the density of states): 14 s on 16 vCPUs (AMD EPYC)."]}}